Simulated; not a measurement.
{"formula": "CrFe4Pd15", "space_group": "P4/mmm", "property": "magnetic ground state among collinear orders", "method": {"name": "r²SCAN", "program": "dft", "known_error": "On metals of V to Ni other than oxides and halides in our tests, it told rightly whether a magnet has a net moment or is an antiferromagnet in 82 of 96, made strong magnets' net moments 14% too large on average, and gave moments to 13 of 22 that have no magnetic order. Its competing phases and elements may have used any of our builds. Put on one zero, their energies agreed within 0.13 meV per atom in nine of ten, but about one magnetic run in fifty ended in another state."}, "notes": ["The moments are spins alone, and a site's is that within a sphere whose radius is about 0.4 of its atom's shortest bond.", "A label such as Fe1 counts that element's sites, in the structure's order.", "Moments that are too large can reverse the polarisation's sign, as they do in iron.", "r²SCAN puts the magnetic metals Cr, Fe and Co too low in energy beside many of their compounds, so one that has been made can seem unstable, most of all where that element is among its competing phases.", "In our tests r²SCAN made most magnetic metals' net moments too large, a few by over half. A weak moment can be several times too large, and even a large one may not be real."], "caution": "Some of these results are doubtful; see the notes after them.", "values": {"magnetic_order": "ferrimagnetic", "kind_of_order_is_decided_in_this_method": false, "net_moment_μB_per_formula_unit": 14.45, "magnetisation_T": 0.58, "site_moments_μB": {"Cr": -3.46, "Fe1": 3.55, "Fe2": 3.56, "Pd1": 0.15, "Pd2": 0.35, "Pd3": 0.33, "Pd4": 0.36, "Pd5": 0.26, "Pd6": 0.35}, "spin_polarisation_at_fermi_level_percent": -56, "list_of_orders": [{"order": "the ground state's order (spins opposed in none of the Cr–Cr pairs at 3.86 Å, none of the Fe2–Fe2 pairs at 3.87 Å and all of the Cr–Fe1 pairs at 3.87 Å)", "energy_meV_per_magnetic_atom": -1.7}, {"order": "parallel spins", "energy_meV_per_magnetic_atom": 0}, {"order": "spins opposed in none of the Cr–Cr pairs at 3.86 Å, none of the Fe2–Fe2 pairs at 3.87 Å and half of the Cr–Fe1 pairs at 3.87 Å", "energy_meV_per_magnetic_atom": 33}, {"order": "spins opposed in all of the Cr–Cr pairs at 3.86 Å, 4/5 of the Fe2–Fe2 pairs at 3.87 Å and none of the Cr–Fe1 pairs at 3.87 Å", "energy_meV_per_magnetic_atom": 53}]}, "structure": {"cell": {"a": 3.869, "c": 19.335}, "sites": [["Cr", "1a", 0, 0, 0], ["Fe", "2g", 0, 0, 0.2002], ["Fe", "2g", 0, 0, 0.4002], ["Pd", "1c", 0.5, 0.5, 0], ["Pd", "2e", 0, 0.5, 0.5], ["Pd", "2h", 0.5, 0.5, 0.2019], ["Pd", "2h", 0.5, 0.5, 0.4007], ["Pd", "4i", 0, 0.5, 0.1035], ["Pd", "4i", 0, 0.5, 0.3014]], "relaxed_in": "r²SCAN", "starting_structure": "a calculated one from the Alexandria database"}, "ground_state": {"method": "r²SCAN", "program": "dft", "energy_above_hull_meV_per_atom": 10}, "notes_on_the_results": {"notes": ["By their coarse meshes of k-points, the list's energies can be several meV off.", "The polarisation is averaged over about 0.1 eV, and is negative since it favours the minority spin.", "The magnetic order is undecided, since the lowest states are too close to rank with confidence. One of them has a net moment of 21.5 μB per formula unit, and the values are for another. Spins are opposed in all of the Cr–Fe1 pairs at 3.87 Å and in none of the Fe2–Fe2 pairs at 5.47 Å.", "This is the lowest state found from 31 collinear starts. The list's distances and energies, per Cr or Fe atom, are from rougher runs with fewer k-points, on the structure relaxed from parallel spins. With the two compared states relaxed and with the full k-points, this state lies 2.5 meV per Cr or Fe atom below parallel spins. The list leaves out further states, from +34 up."]}}